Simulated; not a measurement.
{"formula": "NiPdZn2", "space_group": "P4/mmm", "property": "orbital make-up of the electronic states", "method": {"name": "r²SCAN, with Löwdin's projections of the states", "program": "our DFT code", "known_error": "In our tests on 61 crystals, our DFT code and VASP agreed within 0.05 eV on a centre and 1 point on a share nine times in ten, but another choice of orbitals often changes a share by 10 to 60% of itself, and typically moves a centre by 0.1 eV, or by 0.3 for an early metal's d and 0.7 for a metal's p."}, "notes": ["Our DFT code projects the states on free atoms' orbitals, made orthogonal by Löwdin's method, and our own script averages over energy, so counts and shares are approximate.", "A shell's centre is the mean energy of the middle 80% of its filled states, over all its element's atoms, and its marks are the means around their 10% and 90% points. Its count includes its share of the bonds, so a formally empty shell has one too.", "In our tests against measurement (in arXiv:1505.05245 and arXiv:2007.11150), r²SCAN put the d states of Zn and Cd 1.6 to 3.2 eV too high.", "Energies are from the Fermi level, and states are counted down to −12 eV, or −17 for Zn 3d. A shell may have gaps between its marks, so its centre is a mean and needn't be a level. Weight in a distant band can pull a mark far out, and the centre too.", "Densities of states are of both spins, and are converged to about 5%, except beside narrow peaks and in dips. Those at the Fermi level are averaged over about 0.1 eV, so beside a steep edge they take in its tail."], "caution": "Some of these results are doubtful; see the notes after them.", "values": {"filled_shells": {"Ni 3d": {"electrons_per_atom": 9.1, "centre_eV": -1.51, "lower_mark_eV": -3.1, "upper_mark_eV": -0.9}, "Pd 4d": {"electrons_per_atom": 9.6, "centre_eV": -3.61, "lower_mark_eV": -5.9, "upper_mark_eV": -1.8}, "Zn 3d": {"electrons_per_atom": 10.0, "centre_eV": -7.46, "lower_mark_eV": -7.9, "upper_mark_eV": -6.6}}, "states_at_the_fermi_level_per_eV_per_atom": 0.27, "mean_states_per_eV_per_atom_in_ranges_from_the_fermi_level": {"−1.5 to 0 eV": 1.18, "−0.3 to 0 eV": 0.24, "0 to 0.3 eV": 0.24, "0 to 1.5 eV": 0.32}, "shares_at_the_fermi_level_percent": {"Ni 3d": 33, "Pd 4d": 10, "Zn 3d": 2, "the rest": 55}, "states_at_the_fermi_level_per_eV_per_atom_of_its_element": {"Ni 3d": 0.35, "Pd 4d": 0.11, "Zn 3d": 0.009}}, "structure": {"cell": {"a": 3.927, "c": 3.329}, "sites": [["Ni", "1a", 0, 0, 0], ["Pd", "1c", 0.5, 0.5, 0], ["Zn", "2e", 0, 0.5, 0.5]], "relaxed_in": "r²SCAN", "starting_structure": "a calculated one from the Alexandria database"}, "ground_state": {"method": "r²SCAN", "program": "our DFT code", "energy_above_hull_meV_per_atom": 37, "magnetic_order": "none"}, "notes_on_the_results": {"notes": ["Within 1.5 eV of the Fermi level the density of states, per eV and atom and averaged over about 0.1 eV, is highest (3.42) at −1.35 eV. It stays above half of that from −1.63 to −1.07 eV, which reaches beyond those 1.5 eV. Within 1.5 eV of the Fermi level it is lowest (0.24) at −0.15 eV.", "The rest of the states lies in shells that aren't named, such as most elements' outer s, or in no orbital, as between the atoms. At the Fermi level it is so large that the named shells are a poor description. Most metals' empty p shells aren't projected on, so their neighbours' counts and shares take in part of that weight."]}, "run_times": {"this_property": ["Our DFT code, r²SCAN single point with density of states (4 atoms, 891 k-points, 5,780-point k-mesh for the density of states): 41 s on 4 vCPUs (Intel Xeon)."]}}